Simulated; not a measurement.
{"formula": "Ba2Ir3Al9", "space_group": "Cmcm", "property": "Mössbauer parameters", "of": {"nucleus": "193Ir"}, "method": {"name": "r²SCAN", "program": "dft", "known_error": "These runs use's own PAW data, which differ from the ground state's."}, "notes": ["Spin–orbit coupling is left out, which can move the gradients at and beside Ir. In our tests it moved some heavy elements' by next to nothing, and Bi's in Bi₂Se₃ by over half.", "The line was fitted to shifts from −2.26 to +0.26 mm/s, so one outside that range may be further off."], "caution": "Some of these results are doubtful; see the notes after them.", "values": {"sites": {"Ir1": {"isomer_shift_mm_per_s": 0.34, "quadrupole_splitting_mm_per_s": -0.46, "Vzz_1e21_V_per_m2": -2.81, "asymmetry": 0.65, "Vzz_axis": "along a"}, "Ir2": {"isomer_shift_mm_per_s": 0.3, "quadrupole_splitting_mm_per_s": 1.02, "Vzz_1e21_V_per_m2": 6.49, "asymmetry": 0.38, "Vzz_axis": "at 66° to its shortest bond (to Al)"}}, "mean_isomer_shift_mm_per_s": 0.31}, "structure": {"cell": {"a": 13.25, "b": 7.878, "c": 9.974}, "sites": [["Ba", "8g", 0.1464, 0.1868, 0.25], ["Ir", "4a", 0, 0, 0], ["Ir", "8e", 0.3337, 0, 0], ["Al", "4c", 0, 0.8698, 0.25], ["Al", "8f", 0, 0.3335, 0.5142], ["Al", "8g", 0.1162, 0.5873, 0.25], ["Al", "16h", 0.1703, 0.1606, 0.5676]], "relaxed_in": "r²SCAN", "starting_structure": "a guess, made by putting other elements into another crystal's structure, and relaxing or resizing it with learned potentials"}, "ground_state": {"method": "r²SCAN", "program": "dft", "energy_above_hull_meV_per_atom": 48, "magnetic_order": "none"}, "notes_on_the_results": {"notes": ["The parameters are for atoms at rest. Velocities are for the γ ray of 73 keV. The splitting has the sign of eQVzz, for the ground level's tabulated quadrupole moment Q of +751 mb (Stone, IAEA, INDC(NDS)-0833, 2021). A site's number counts its element's sites in the structure's order.", "At Ir1, a coarser mesh of k-points changes the quadrupole splitting by 0.05 mm/s.", "At Ir2, a coarser mesh of k-points changes the quadrupole splitting by 0.05 mm/s.", "By Löwdin's projections in the DFT code, Ir1's d orbitals hold 8.14 electrons, and dxy + dx²−y² − (dxz + dyz)/2 − dz² is −0.02, with z along the axis of Vzz; Ir2's d orbitals hold 8.14 electrons, and dxy + dx²−y² − (dxz + dyz)/2 − dz² is +0.06, with z along the axis of Vzz. These counts move charge from anions to cations, so they compare only between sites with like neighbours, and to about 0.03 electron. A positive imbalance makes Vzz more positive, but uneven p orbitals, which aren't counted, often outweigh it.", "The isomer shift is against Ir metal, from the density at the nucleus by a straight line that is fitted to the measured shifts of 7 sites. So few sites make the known error itself unsure, and five of them are complex ions, which we calculated in salts of our own choice."]}, "run_times": {"this_property": ["r²SCAN single point with electric field gradients (28 atoms, 192 k-points): 1.9 min on 4 vCPUs (Intel Xeon).", "r²SCAN single point with electric field gradients on a coarser k-mesh as a check (28 atoms, 128 k-points): 80 s on 4 vCPUs (Intel Xeon).", "r²SCAN single point (28 atoms, 180 k-points): 26 s on 16 vCPUs (Intel Xeon).", "Together these used 20 vCPU-minutes."]}}